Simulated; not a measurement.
{"formula": "ErPa4O10", "space_group": "I4/m", "property": "relaxed structure and formation energy", "method": {"name": "r²SCAN", "program": "Our DFT code, and our DFT code for spin–orbit coupling", "known_error": "On compounds of Pa to Cm in our tests, with or without rVV10, it missed over 50 measured formation enthalpies by 0.07 to 0.08 eV per atom and 147 volumes by 2.2% on average. Its competing phases and elements may have used any of our builds. Put on one zero, their energies agreed within 0.13 meV per atom in nine of ten, but about one magnetic run in fifty ended in another state."}, "notes": ["A learned potential took the relaxation's first steps, and DFT finished it. No distortion of lower symmetry was looked for, except any that an order of spins or orbitals brings, so the crystal may be unstable against one.", "The values with spin–orbit coupling rest on a further run, with no atom moved and the spins started along c. All the others leave it out. With Pa to Cm we haven't tested the coupling's effect on the formation energy against measurement, and it can differ much between functionals and between programs.", "The hull is built from a list of measured and predicted phases of these elements, in the same method. Most of those were relaxed by a learned potential and then loosely by DFT, which in a few left the potential's cell as it was.", "The states at the Fermi level are averaged over about 0.1 eV.", "A label such as O1 counts that element's sites, in the structure's order.", "Our list of phases has no other structure of this formula, so none was compared.", "Few compounds of Pa have been made, so a missing competing phase is likelier than usual.", "Er is calculated as trivalent, with its 4f electrons held in the core, so their moment and levels are left out. Its PAW file is pslibrary's, regenerated with an added f projector that was set by agreement with VASP.", "A partly filled 5f shell has several states in r²SCAN, and a calculation can end in one that is up to 0.1 eV per atom above the lowest, with another gap and another ranking of the magnetic orders.", "The moments on protactinium are the spins alone, without the orbital moment, which opposes the spin and is usually as large or larger. The real moments on protactinium, and their order, may be quite different, or they may vanish.", "Protactinium has no stable isotope, so this crystal is radioactive.", "r²SCAN can give a metal moments that are too large, or that the real one lacks, and can choose the wrong order."], "caution": "Some of these results are doubtful; see the notes after them.", "structure": {"cell": {"a": 8.567, "c": 5.427}, "sites": [["Er", "2a", 0, 0, 0], ["Pa", "8h", 0.2018, 0.3995, 0], ["O", "4d", 0, 0.5, 0.25], ["O", "16i", 0.0991, 0.2018, 0.2505]], "relaxed_in": "r²SCAN", "before_relaxation": {"source": "a guess, made by putting other elements into another crystal's structure, and relaxing or resizing it with learned potentials", "space_group": "I4/m", "cell": {"a": 8.583, "c": 5.428}, "sites": [["Er", "2a", 0, 0, 0], ["Pa", "8h", 0.2019, 0.3982, 0], ["O", "4d", 0, 0.5, 0.25], ["O", "16i", 0.1006, 0.2011, 0.2525]]}}, "values": {"formation_energy_eV_per_atom": -3.931, "energy_above_hull_meV_per_atom": 0, "band_gap_eV": 0.0, "states_at_fermi_level_per_eV_per_atom": 0.32, "unenhanced_sommerfeld_coefficient_mJ_per_K2_per_mol_of_atoms": 0.75, "density_g_per_cm3": 10.43, "volume_Å3_per_atom": 13.28, "magnetic_order_without_4f_moments": "ferromagnetic", "kind_of_order_is_decided_in_this_method": true, "net_moment_without_4f_moments_μB_per_formula_unit": 3.0, "formation_energy_with_spin_orbit_eV_per_atom": -3.946, "band_gap_with_spin_orbit_eV": 0.0, "states_at_fermi_level_with_spin_orbit_per_eV_per_atom": 0.62, "dimensions_of_bonding": 3, "is_polar": false, "nearest_neighbours_Å": {"Pa–O": 2.33, "Er–O": 2.36}, "neighbours": {"Er": "8 O at 2.36 Å [ErO₈ cube]", "Pa": "8 O (2 at 2.33, 4 at 2.34 and 2 at 2.36 Å) [PaO₈ cube]", "O1": "4 Pa at 2.36 Å", "O2": "3 Pa (1 at 2.33 and 2 at 2.34 Å) and 1 Er at 2.36 Å"}, "shortest_distances_of_other_pairs_Å": {"Pa–Pa": 3.81, "Er–Pa": 3.83}, "lowest_mixture_of_other_formulas": [{"formula": "ErPa9O20", "space_group": "P-1", "share_of_atoms": 0.571, "formation_energy_eV_per_atom": -3.88, "structure_is_by_analogy": true}, {"formula": "ErPa2O6", "space_group": "Immm", "share_of_atoms": 0.429, "formation_energy_eV_per_atom": -3.99, "structure_is_by_analogy": true}], "energy_above_that_mixture_meV_per_atom": -4}, "notes_on_the_results": {"notes": ["Through its 8 O, Er shares edges with 12 Pa. Through its 8 O, Pa shares edges with 3 Er and 9 Pa.", "The formation energy is relative to hcp Er (with weak ferromagnetic 5d moments in r²SCAN; another order or stacking of that metal may lie slightly lower), tetragonal Pa and O₂ molecules.", "The relaxed crystal is itself among the listed phases, one built by analogy with a form of ErU₄O₁₀.", "Formation energies here have false steps from one lanthanide to the next. In our tests against measurement, and relative to La₂O₃, the sesquioxides in plain r²SCAN are bound too weakly by 0.4 eV for each Pr, 0.25 for Nd and 0.1 for Sm, and too strongly for Tb to Tm. The steps are smaller in alloys. The energy above the hull mostly cancels these steps. These calculations overstate the lanthanides' contraction.", "r²SCAN puts the filled 5f levels of protactinium too high and the empty ones too low, which can close a gap, and then makes its magnetic order unreliable. Such salts are usually insulators, so the real crystal may well have a gap.", "Spin–orbit coupling's change in the states at the Fermi level is so large that it may come from a sharp peak in the density of states, and is then unreliable.", "Spin–orbit coupling takes its largest spin moment from 0.58 to 0.40 μB.", "The earlier builds can't add it with PAW files that hold 4f electrons in the core. The runs started from the ground state's moments, but not from its filling of the f orbitals, and may have ended in another. The run with the coupling was started afresh, and also from the state without it and from larger moments. The starts ended within 0.1 meV per atom of each other, and the first is given."]}, "run_times": {"relaxation_and_ground_state": ["The learned potential PET-OMat, first guess at the structure, which DFT may not use (15 atoms): 10 s on 4 vCPUs (AMD EPYC).", "Our DFT code, r²SCAN single point, 3 runs (15 atoms): from 13 s (96 k-points, light settings) to 25 s (45 k-points, spin-polarised) on 4 vCPUs (Intel Xeon), summing to 61 s.", "Our DFT code, r²SCAN single point, 11 runs (spin-polarised): from 13 s (15 atoms, 192 k-points, light settings) to 2.5 min (60 atoms, 160 k-points) on 16 vCPUs, summing to 7.5 min.", "Our DFT code, r²SCAN relaxation, 2 runs (spin-polarised): 35 s (15 atoms, 180 k-points, 6 steps) and 59 s (30 atoms, 108 k-points, 7 steps) on 16 vCPUs.", "Our DFT code, r²SCAN single point, 3 runs (spin-polarised, light settings): from 26 s (15 atoms, 96 k-points) to 5.8 min (30 atoms, 48 k-points) on 16 vCPUs (Intel Xeon), summing to 8.6 min.", "Our DFT code, r²SCAN single point with band energies, 3 runs (15 atoms, 640 k-points, spin-polarised): from 41 s (bands at 62 k-points) to 45 s (bands at 15 k-points) on 16 vCPUs (Intel Xeon), summing to 2.2 min.", "Our DFT code, r²SCAN single point (15 atoms, 6×6×6 k-mesh, with the density of states on a finer mesh, spin-polarised): 5.8 min on 4 vCPUs (Intel Xeon).", "Our DFT code, r²SCAN+SOC single point, 3 runs (15 atoms, 6×6×6 k-mesh, with the density of states on a finer mesh): from 60 min to 1.7 h on 4 vCPUs (Intel Xeon), summing to 3.8 h.", "Together these used 21 vCPU-hours."]}}